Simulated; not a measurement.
{"step": "Co(CO)3(NO)* → Co(CO)2(NO)* + CO*", "covered_by": "H*, 4 in the cell, or 4.4 a nm²", "face": "CoAl(110)", "about": "Part of a network of reactions for the thermal atomic layer deposition of CoAl on itself. The slab was cut from the crystal at rev-vdW-DF2's lattice (a = 2.839 Å), and is 6.2 Å thick, with its lowest 50% of atoms held and Al and Co outermost. It's the face that NiAl and RhAl have lowest in rev-vdW-DF2, and its surface energy is 5% above that of CoAl's own lowest, (210), at the middle of the film's range of chemical potentials. In rev-vdW-DF2's tests of this slab with Cl, CO and an adatom, a finer k-mesh than the energies' moved an energy of adsorption by up to 0.02 eV (0.8%), a wider cell (where the site was the same) by 0.006 eV (0.3%), and more held layers by 0.04 eV (1.9%), where the percentages are of those energies' mean size. The clean slab has no moment in rev-vdW-DF2, but r²SCAN+rVV10 has a magnetic state that is 41 meV an atom lower, which isn't used.", "method": "Plane-wave PAW DFT in our DFT code. rev-vdW-DF2 made the structures and vibrations, from starts that learned potentials proposed, and r²SCAN+rVV10, optB88-vdW and RPBE are single points on those structures. optB88-vdW is close kin to rev-vdW-DF2, so their agreement shows little. RPBE has no dispersion, so it binds large fragments too weakly, to the slab and to each other. A star marks what is adsorbed. Energies are electronic, with no zero-point energy unless they say so. PET-MAD ran with D3 dispersion. The slab is Al32Co32, with its lowest 32 atoms held, in a cell of 0.91 nm² by 25 Å, with a dipole correction. Its k-mesh is 2×2 shifted for structures and 3×3 shifted for energies, which are extrapolated from a Gaussian smearing of 0.2 eV. Each energy had a search for lower electronic states. rev-vdW-DF2's also tested for a magnet, and the other methods have spin only where it found one. In a bond or a structure the slab's atoms are marked (s) and the layer's (l), and z is from the slab's highest atom under the layer alone. Atoms count as bonded within 1.22 times the sum of their covalent radii plus 0.1 Å, and hollows of different stacking aren't told apart. Wavenumbers are with the slab held still, so by the reduced mass the stretch of a bond to one of its atoms is too low, by up to about half where that atom is much the lighter. The layer is held still too, so the stretch of a heavy atom's bond to one of its light atoms can be several times too low. The layer's copies are spectators, and whatever the equation names is added to them. Every structure has that same count, which stay whole on the slab but are arranged anew, and its energy is taken against the layer alone, as its own search arranged it, which needn't be the lowest way. What is added can squeeze the spectators into the rest of a small cell, which can cost more than on a wide face at this coverage. Only a metal atom that is added, bare or in a complex, may bond to spectators, and not if one of its ligands is their like. Any other bond to one counts as another species, and so as another step. Whether such a layer would form, or last at a process's temperature, isn't tested here. Each reactant and product is at its lowest found, in a cell of its own with the whole layer. But Co(CO)3(NO)* was sought by landing the free molecule, so a lower form may lie behind a barrier. A path may pass through such a form, and the values still count from the given one.", "the_layer_alone_in_rev-vdW-DF2": {"copies_by_their_bonds": {"H to 2 Co": 4}}, "search": "The learned potential PET-MAD began 18 scans and 40 guesses with the bonds half made, tried tops in 80 further arrangements of the spectators, and refined the lowest. DFT tried 4 of its lowest paths, and a lower one may exist. Moves between sites, of the spectators too, are taken to be faster than the step.", "known_errors": ["Against 15 barriers of small molecules on Ru, Rh, Ir and NiAl, derived from measurements (three are those of functionals that match molecular beams, one of them RPBE), the mean absolute error was 0.41 eV (46% of the mean size) in rev-vdW-DF2, 0.50 (55%) in r²SCAN+rVV10, 0.35 (39%) in optB88-vdW and 0.16 (18%) in RPBE. On average rev-vdW-DF2 put the 7 from the gas 0.56 eV (77%) too low, the 5 splittings on the surface 0.29 eV (31%) too low and the 3 recombinations 0.28 eV (22%) too high. In rev-vdW-DF2, 29 differences between them of over 0.2 eV (0.87 on average) were 58% off, and 86% had the right sign. So rev-vdW-DF2 missed our pass mark (0.2 eV and 25%, with differences under 50% off and 85% right in sign). RPBE met it. Trends between faces are barely tested. No measured case had a halogen, a precursor or a large ligand, or was on Mo or a silicide.", "In all 26 whole reactions that were checked against tabulated enthalpies (of metal halides, carbonyls and RuO₄), all four methods put the way from the gaseous precursor to the film too far uphill, by a mean 1.6 to 1.9 eV a molecule (47% to 57% of the mean size). Their spread doesn't show this error, and how it's shared among the steps is unknown.", "That check is of clean faces. Among spectators only two values were checked, water's binding among O on Ru and CO's barrier to burning among O on Rh (with 0.44 of a layer, against the measured 0.5), and the mean absolute error was 0.18 eV (20% of the mean size) in rev-vdW-DF2, 0.33 (37%) in r²SCAN+rVV10, 0.18 (21%) in optB88-vdW and 0.27 (30%) in RPBE. These are too few for a pass.", "A lower arrangement may exist. A fragment that is no step's reactant has seldom had such a start.", "Of 161 random states and tops on covered faces, a search twice as long from another seed found one lower by over 0.1 eV for 29 (18%), by 1.12 eV at most, and only a higher one for 25. It found one for 1 of the 2 that had none.", "In 14 random cases with no spin in the narrower cells, VASP's r²SCAN+rVV10 gave the saddles' heights over their two ends within 0.008 eV of this program's on average (1.0% of their mean size), and 0.04 eV at worst."], "outcome": "The top is a saddle that was converged on DFT's forces, with a negative curvature along its mode. DFT relaxations from its two sides gave the structures before and after it. Those could stop at 0.05 eV/Å, so either may be a shelf and no true minimum.", "top_above_the_reactants_eV": {"covered": {"r²SCAN+rVV10": 0.33, "optB88-vdW": 0.31, "RPBE": 0.08}, "clean": {"r²SCAN+rVV10": 0.08, "optB88-vdW": 0.22, "RPBE": 0.0}}, "top_above_the_free_molecule_eV": {"covered": {"r²SCAN+rVV10": -3.08, "optB88-vdW": -2.59, "RPBE": -1.02, "signs": "agree"}, "clean": {"r²SCAN+rVV10": -3.12, "optB88-vdW": -2.65, "RPBE": -1.1}}, "rise_of_the_top_from_the_clean_face_eV": {"r²SCAN+rVV10": 0.04, "RPBE": 0.07, "signs": "agree"}, "entrance": "PET-MAD pressed the molecule through the layer onto the slab and lifted it off in several ways, and DFT relaxed only the highest point of the lowest one or two, with the height of its centre held and springs that keep its bonds from stretching far, which can raise it. A point whose layer then moved by over 0.8 Å is passed over, so the easiest way in may be lower. It lay 3.8 Å from the slab, and at -0.32 eV against the free molecule in rev-vdW-DF2. So no clear barrier over the gas was seen, but the potential may hide one further in.", "rates": {"about": "By transition-state theory, at kT/h over the highest in free energy of the top and the two sides, with no tunnelling, diffusion or count of equivalent paths. Where two fragments meet, a constant is per site, and is to be multiplied by both coverages. The adsorbate's atoms vibrate harmonically on a rigid slab, with imaginary modes and those under 50 cm⁻¹ raised to that, which understates the entropy of what is loosely bound. They leave out the layer's own vibrations and the entropy of its arrangements. The products apart have no energy here, so no rise to them is counted.", "°C": [200, 300, 400], "forward": {"rev-vdW-DF2_zero_point_change_to_the_top_eV": 0.01, "rev-vdW-DF2_prefactor_over_the_top_at_300_°C_per_s": "2.3e+12", "log10_rate_constant_per_s": {"rev-vdW-DF2": [10.3, 10.6, 10.9], "r²SCAN+rVV10": [8.7, 9.4, 9.8], "optB88-vdW": [9.0, 9.6, 10.0], "RPBE": [11.4, 11.6, 11.7], "range": [2.7, 2.2, 1.9], "range_without_RPBE": [1.6, 1.2, 1.1]}}, "from_the_gas": {"about": "Of an ideal gas that is trapped at every collision, and then either leaves or takes this step, on 15 sites a nm². It assumes a free way to where the path begins, which may be a ready hole in the layer, so the real chance may be orders of magnitude lower.", "collisions_per_site_and_s_at_10_Pa": [6100.0, 5600.0, 5100.0], "log10_chance_per_collision_if_the_way_in_is_free": {"rev-vdW-DF2": [0.0, 0.0, 0.0], "r²SCAN+rVV10": [0.0, 0.0, 0.0], "optB88-vdW": [0.0, 0.0, 0.0], "RPBE": [0.0, 0.0, -0.1], "range": [0.0, 0.0, 0.1], "range_without_RPBE": [0.0, 0.0, 0.0]}}}, "in_rev-vdW-DF2": {"apart": {"Co(CO)3(NO)*": "Co to 1 Al and 1 Co; C to 1 Co; N to 2 Al and 1 Co; O to 1 Al and 1 Co"}, "along_the_path": {"before": {"eV_against_the_top_on_the_structures_mesh": -0.02, "parting_Co1–C6_Å": 1.9, "bonded": "Co to 2 Al and 2 Co; C to 1 Al and 1 Co; O to 1 Al (×2); N to 1 Al and 1 Co"}, "top": {"eV_against_the_top_on_the_structures_mesh": 0.0, "parting_Co1–C6_Å": 1.96, "bonded": "Co to 2 Al and 2 Co; C to 1 Al and 1 Co; O to 1 Al (×2); N to 1 Al and 1 Co"}, "after": {"eV_against_the_top_on_the_structures_mesh": -0.36, "parting_Co1–C6_Å": 3.19, "bonded": "Co to 2 Al and 2 Co; C to 1 Al and 2 Co; N to 1 Al and 1 Co; O to 1 Al"}}, "at_the_top": {"bonds_to_the_slab_Å": {"Co1–Co(s)": [2.57, 2.59], "Co1–Al(s)": [2.81, 2.89], "C6–Co(s)": [1.81], "C6–Al(s)": [2.39], "O7–Al(s)": [2.38], "N8–Co(s)": [1.74], "N8–Al(s)": [2.38], "O9–Al(s)": [1.98]}, "own_bonds_Å": {"Co1–C2": 1.79, "C2–O3": 1.15, "Co1–C4": 1.77, "C4–O5": 1.15, "Co1–C6": 1.96, "C6–O7": 1.22, "Co1–N8": 1.83, "N8–O9": 1.28}, "bader_charge_e": -1.51, "bader_charges_e": {"Co1": 0.51, "C2": 0.93, "O3": -1.1, "C4": 0.95, "O5": -1.1, "C6": 0.49, "O7": -1.17, "N8": -0.35, "O9": -0.68}, "work_function_eV": {"the_layer_alone": 4.97, "with_it": 5.34}, "wavenumbers_cm-1": "32i 33 57 62 75 102 126 151 164 231 325 335 353 370 412 434 447 451 487 500 511 574 698 1209 1597 1999 2037", "to_the_nearest_spectators_Å": ["O9–H(l) 2.83", "C2–H(l) 3.20", "O7–H(l) 3.52"], "structure_Å": "Co1 0.00 0.00 2.02; C2 -1.00 1.09 3.04; O3 -1.56 1.75 3.79; C4 0.70 -1.13 3.20; O5 1.11 -1.84 4.00; C6 -1.53 -1.14 1.60; O7 -2.53 -1.44 2.23; N8 1.51 0.91 1.52; O9 2.71 1.04 1.95; Al(s) -1.58 1.11 -0.02; Al(s) 1.61 -1.20 -0.05; Co(s) 0.86 1.23 -0.06; Co(s) -0.84 -1.28 -0.06; Al(s) -3.29 -1.24 -0.02; Al(s) 3.38 1.18 0.09; H(l) 5.03 -0.08 0.78; H(l) -3.10 2.12 0.86; H(l) -3.42 -4.55 0.85"}}, "doubts": ["Some of these results are doubtful; see the notes after them."], "notes_on_the_results": {"doubts": ["In rev-vdW-DF2 3 of 6 starts of Co(CO)3(NO)* on the clean face didn't stay as they were. The lowest of those became CoN(CO)3* + O*, 1.91 eV below the given state, which may be short-lived."]}, "run_times": ["a search for a fragment's layers with the learned potential PET-MAD (85 atoms): 1,610 s on 16 vCPUs (AMD EPYC).", "anneals by molecular dynamics, and relaxations with a learned potential, and not DFT (68 atoms): 84 s on one shared H100.", "relaxations with a learned potential, and not DFT (68 atoms): 1 s on one shared H100.", "rev-vdW-DF2 relaxation of a slab in our DFT code, 5 runs (68 atoms): 30 to 48 s each on 16 vCPUs (AMD EPYC).", "rev-vdW-DF2 single point on a slab in our DFT code, with a search for lower electronic states, 4 runs (68 to 77 atoms): 14 to 433 s each on 16 vCPUs (AMD EPYC, Intel Xeon).", "a search for a fragment's poses with the learned potential PET-MAD (73 atoms): 1,857 s on 16 vCPUs (AMD EPYC).", "a search for a step's saddles with the learned potential PET-MAD, 2 runs (73 to 77 atoms): 1,135 to 1,512 s each on 16 vCPUs (AMD EPYC).", "a search for a fragment's poses among spectators with the learned potential PET-MAD (77 atoms): 553 s on 16 vCPUs (Intel Xeon).", "rev-vdW-DF2 search for a saddle and its ends in our DFT code, with the learned potential PET-MAD choosing the steps (77 atoms): 1,326 s on 16 vCPUs (AMD EPYC).", "r²SCAN+rVV10 single point on a slab in our DFT code, with a search for lower electronic states, 2 runs (68 to 77 atoms): 174 to 240 s each on 16 vCPUs (Intel Xeon).", "optB88-vdW single point on a slab in our DFT code, with a search for lower electronic states, 2 runs (68 to 77 atoms): 73 to 159 s each on 16 vCPUs (Intel Xeon).", "RPBE single point on a slab in our DFT code, with a search for lower electronic states, 2 runs (68 to 77 atoms): 25 to 66 s each on 16 vCPUs (AMD EPYC, Intel Xeon).", "rev-vdW-DF2 force constants of an adsorbate by finite differences in our DFT code, 2 runs (77 atoms): 1,223 to 1,491 s each on 16 vCPUs (Intel Xeon)."]}